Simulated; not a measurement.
{"formula": "Sc0.5La0.5Pd3", "space_group": "Pm-3m", "property": "random alloy", "of": {"alloy": "Sc1-xLaxPd3", "x": 0.5}, "method": {"name": "r²SCAN on a special quasirandom cell of 64 atoms, at 0 K and without the entropy of mixing", "program": "The DFT code, and icet 4.0 for the arrangement", "known_error": "We have no test on such alloys, and in our tests on eight alloys of two metals, the mixing energy missed the measured or fitted one by 17 meV per atom on average, and by 48 in Cu–Au."}, "notes": ["Neither end member was found to have moments, and the cell was calculated without spin.", "The distances are means over each shared site's 12 nearest atoms.", "The formation energy is relative to double hcp La, hcp Sc (ferromagnetic in r²SCAN, unlike the real metal; the moments lower that metal by about 40 meV per Sc atom) and fcc Pd (ferromagnetic in r²SCAN, unlike the real metal; the moments lower that metal by about 10 meV per Pd atom)."], "values": {"mixing_energy_meV_per_atom": 8.4, "interaction_parameter_eV_per_shared_site": 0.135, "formation_energy_eV_per_atom": -0.835, "density_g_per_cm3": 9.98, "volume_Å3_per_atom": 17.11, "volume_above_vegards_law_percent": 0.2, "mean_nearest_neighbour_distances_Å": {"Sc–Pd": 2.84, "La–Pd": 2.94}}, "structure": {"cell": {"a": 4.091}, "sites": [[{"Sc": 0.5, "La": 0.5}, "1a", 0, 0, 0], ["Pd", "3c", 0, 0.5, 0.5]], "relaxed_in": "r²SCAN", "starting_structure": "one between the relaxed ScPd3 and LaPd3, both begun in the structure of ScPd3, which is a measured one from the Crystallography Open Database"}, "ground_state": {"method": "r²SCAN", "program": "dft", "energy_above_hull_meV_per_atom": 8}, "notes_on_the_results": {"notes": ["The mixing energy takes the end members on the cell's own k-points, and would be 10.2 meV per atom with them on their usual meshes. In our tests on small cells of metals, the k-points left errors of up to 4 meV per atom in the mixing energy.", "The structure is the supercell's average, in ScPd3's symmetry, and the atoms lie up to 0.13 Å from its sites. A learned potential took the relaxation's first steps, and DFT finished it.", "Another structure of this formula, one built by analogy with a form of CeScPd₆, in space group P4/mmm, lies 1 meV per atom above the crystal, which counts as a tie, and has nearly the same volume."]}, "run_times": {"this_property": ["r²SCAN single point, 4 runs (4 atoms): from 5 s (128 k-points, spin-polarised) to 9 s (500 k-points, spin-polarised, light settings) on 4 vCPUs (AMD EPYC), summing to 24 s.", "r²SCAN relaxation, 2 runs (4 atoms): 7 s (686 k-points, 4 steps) and 13 s (3,456 k-points, 5 steps) on 4 vCPUs (AMD EPYC).", "r²SCAN single point with band energies (4 atoms, 686 k-points, bands at 140 k-points): 8 s on 4 vCPUs (AMD EPYC).", "The learned potential PET-MAD, first guess at the structure, which DFT may not use (4 atoms): 17 s on 4 vCPUs (AMD EPYC).", "r²SCAN single point, 6 runs (4 atoms): from 5 s (500 k-points, light settings) to 8 s (12×12×12 k-mesh) on 4 vCPUs (AMD EPYC), summing to 40 s.", "r²SCAN single point (64 atoms, 108 k-points): 5.3 min on 16 vCPUs (AMD EPYC).", "r²SCAN relaxation, 2 runs (4 atoms, 4 steps): 7 s (500 k-points) and 16 s (2,916 k-points) on 4 vCPUs (AMD EPYC).", "r²SCAN relaxation (64 atoms, 60 k-points, 4 steps): 6.2 min on 16 vCPUs (Intel Xeon).", "r²SCAN single point with band energies (4 atoms, 686 k-points, bands at 118 k-points): 10 s on 4 vCPUs (AMD EPYC).", "The learned potential PET-MAD, relaxations of the shaken end members, with the choice of their supercell (64 atoms): 34 s on 4 vCPUs (AMD EPYC).", "icet and the learned potential PET-MAD, search for a special quasirandom structure, and its relaxation to start DFT from (64 atoms): 46 s on 4 vCPUs (AMD EPYC).", "Together these used 3.3 vCPU-hours.", "Its runs, timed or not, include those on its pure end members."]}}